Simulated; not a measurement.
{"formula": "LiGaS2", "space_group": "Pna2_1", "property": "band gap", "method": {"name": "HSE06, without phonons or spin–orbit coupling, but for the values that name the coupling", "program": "dft"}, "values": {"band_gap_eV": 4.25, "gap_type": "direct", "valence_top_at": "Γ", "conduction_bottom_at": "Γ", "least_direct_gap_eV": 4.25, "band_gap_with_spin_orbit_eV": 4.23}, "measured": ["The measured optical gap is 4.02 eV, at 80 K, from a Tauc plot of absorption, on a single crystal, taken here to be of the form with space group Pna2_1 (Kurus et al., 2021).", "A measured optical gap includes the effect of vibrations, which usually narrow it, by as much as 1 eV in the widest gaps. The exciton's binding lowers it too, and only some calculations include that. It can lie above a calculated one where the gap is indirect or forbidden, or where it is read from a Tauc plot, which depends on the kind of transition that is assumed.", "Measured: band gap 3.93 eV (300 K, optical absorption).", "Measured: band gap 4.15 eV (orthorhombic Pna21, single crystal, optical absorption).", "Measured: band gap 4.15 eV."], "structure": {"cell": {"a": 6.532, "b": 7.87, "c": 6.244}, "sites": [["Li", "4a", 0.0854, 0.1224, 0], ["Ga", "4a", 0.0734, 0.626, 0.0037], ["S", "4a", 0.0663, 0.6163, 0.3699], ["S", "4a", 0.0944, 0.1363, 0.3892]], "relaxed_in": "r²SCAN", "starting_structure": "a measured one from the Crystallography Open Database"}, "ground_state": {"method": "r²SCAN", "program": "dft", "energy_above_hull_meV_per_atom": 0, "band_gap_eV": 3.66, "magnetic_order": "none"}, "notes_on_the_results": {"notes": ["The gap with spin–orbit coupling is HSE06's, less the 0.02 eV that the coupling takes from the gap in r²SCAN on this structure."], "on_the_method": {"known_error": "In our tests on crystals other than halides to which it gave 4 to 6 eV, HSE06 missed 14 measured band gaps by 0.4 eV on average, nearly always too narrow, and 28 edges of absorption by as much, either way."}}, "run_times": {"this_property": ["HSE06 single point with band energies (16 atoms, 3×3×3 k-mesh, bands at 7 k-points): 30 s on 16 vCPUs (AMD EPYC).", "r²SCAN+SOC single point with band energies (16 atoms, 36 k-points, with a search for the band edges over many further k-points): 49 s on 16 vCPUs (AMD EPYC).", "Together these used 21 vCPU-minutes.", "Of these, the runs added for a study of the band edges with spin–orbit coupling (methods run: r²SCAN+SOC) used 13 vCPU-minutes.", "A calculation may also rest on runs that weren't added for it."]}}